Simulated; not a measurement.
{"formula": "AuGeTe", "space_group": "Pmn2_1", "property": "orbital make-up of the electronic states", "method": {"name": "r²SCAN+rVV10, with Löwdin's projections of the states", "program": "our DFT code", "known_error": "In our tests on 61 crystals, our DFT code and VASP agreed within 0.05 eV on a centre and 1 point on a share nine times in ten, but another choice of orbitals often changes a share by 10 to 60% of itself, and typically moves a centre by 0.1 eV, or by 0.3 for an early metal's d and 0.7 for a metal's p."}, "notes": ["Our DFT code projects the states on free atoms' orbitals, made orthogonal by Löwdin's method, and our own script averages over energy, so counts and shares are approximate.", "A shell's centre is the mean energy of the middle 80% of its filled states, over all its element's atoms, and its marks are the means around their 10% and 90% points. Its count includes its share of the bonds, so a formally empty shell has one too.", "Energies are from the Fermi level, and states are counted down to −12 eV, or −17 for Ge 4s, Ge 4p, Te 5s and Te 5p. A shell may have gaps between its marks, so its centre is a mean and needn't be a level. Weight in a distant band can pull a mark far out, and the centre too.", "Densities of states are of both spins, and are converged to about 5%, except beside narrow peaks and in dips. Those at the Fermi level are averaged over about 0.1 eV, so beside a steep edge they take in its tail.", "The rest of the states lies in shells that aren't named, such as most elements' outer s, or in no orbital, as between the atoms. Most metals' empty p shells aren't projected on, so their neighbours' counts and shares take in part of that weight.", "These states are calculated without spin–orbit coupling, which would split Au 5d and Te 5p."], "values": {"filled_shells": {"Au 5d": {"electrons_per_atom": 9.5, "centre_eV": -5.02, "lower_mark_eV": -6.2, "upper_mark_eV": -3.5}, "Ge 4s": {"electrons_per_atom": 1.7, "centre_eV": -8.12, "lower_mark_eV": -11.4, "upper_mark_eV": -1.8}, "Ge 4p": {"electrons_per_atom": 2.5, "centre_eV": -3.77, "lower_mark_eV": null, "upper_mark_eV": -0.8}, "Te 5s": {"electrons_per_atom": 1.9, "centre_eV": -11.44, "lower_mark_eV": -12.6, "upper_mark_eV": -6.3}, "Te 5p": {"electrons_per_atom": 4.2, "centre_eV": -3.02, "lower_mark_eV": -6.3, "upper_mark_eV": -0.9}}, "states_at_the_fermi_level_per_eV_per_atom": 0.31, "mean_states_per_eV_per_atom_in_ranges_from_the_fermi_level": {"−1.5 to 0 eV": 0.43, "−0.3 to 0 eV": 0.38, "0 to 0.3 eV": 0.27, "0 to 1.5 eV": 0.23}, "shares_at_the_fermi_level_percent": {"Te 5p": 37, "Ge 4p": 31, "Au 5d": 12, "Ge 4s": 10, "Te 5s": 1, "the rest": 8}, "states_at_the_fermi_level_per_eV_per_atom_of_its_element": {"Au 5d": 0.12, "Ge 4s": 0.096, "Ge 4p": 0.29, "Te 5s": 0.01, "Te 5p": 0.35}}, "structure": {"cell": {"a": 4.167, "b": 8.389, "c": 4.39}, "sites": [["Au", "2a", 0, 0.1867, 0], ["Ge", "2a", 0, 0.892, 0.2027], ["Te", "2a", 0, 0.659, 0.7854]], "relaxed_in": "r²SCAN+rVV10", "starting_structure": "a calculated one from the Alexandria database"}, "ground_state": {"method": "r²SCAN+rVV10", "program": "our DFT code", "energy_above_hull_meV_per_atom": 38, "magnetic_order": "none"}, "notes_on_the_results": {"notes": ["Part of Ge 4p lies far down, among the s bands, which pull its lower mark down to −8.3 eV, so that isn't given as a value.", "Within 1.5 eV of the Fermi level the density of states, per eV and atom and averaged over about 0.1 eV, is highest (0.74) at −1.15 eV. Within 1.5 eV of the Fermi level it is lowest (0.13) at +1.15 eV."]}, "run_times": {"this_property": ["Our DFT code, r²SCAN+rVV10 single point with density of states (6 atoms, 360 k-points, 1,920-point k-mesh for the density of states): 32 s on 16 vCPUs (AMD EPYC)."]}}